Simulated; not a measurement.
{"formula": "Au4GeBi", "space_group": "F-43m", "property": "Mössbauer parameters", "of": {"nucleus": "197Au"}, "method": {"name": "r²SCAN", "program": "dft", "known_error": "Those of linear gold(I) were 11 to 38% too small, and those of square-planar gold(III) up to 1.9 mm/s off, most of all where the measured one is near zero."}, "notes": ["Spin–orbit coupling is left out, which can move the gradients at and beside Au and Bi. In our tests it moved some heavy elements' by next to nothing, and Bi's in Bi₂Se₃ by over half."], "values": {"sites": {"Au": {"isomer_shift_mm_per_s": null, "quadrupole_splitting_mm_per_s": -2.87, "Vzz_1e21_V_per_m2": -27.1, "asymmetry": 0, "Vzz_axis": "along ⟨111⟩"}}}, "structure": {"cell": {"a": 7.905}, "sites": [["Au", "16e", 0.6252, 0.6252, 0.6252], ["Ge", "4a", 0, 0, 0], ["Bi", "4c", 0.25, 0.25, 0.25]], "relaxed_in": "r²SCAN", "starting_structure": "a calculated one from the Alexandria database"}, "ground_state": {"method": "r²SCAN", "program": "dft", "energy_above_hull_meV_per_atom": 171, "magnetic_order": "none"}, "notes_on_the_results": {"notes": ["The parameters are for atoms at rest. Velocities are for the γ ray of 77.3 keV. The splitting has the sign of eQVzz, for the ground level's tabulated quadrupole moment Q of +547 mb (Stone, IAEA, INDC(NDS)-0833, 2021).", "At Au the isomer shift comes out as +0.64 mm/s.", "By Löwdin's projections in the DFT code, Au's d orbitals hold 9.74 electrons, and dxy + dx²−y² − (dxz + dyz)/2 − dz² is +0.02, with z along the axis of Vzz. These counts move charge from anions to cations, so they compare only between sites with like neighbours, and to about 0.03 electron. A positive imbalance makes Vzz more positive, but uneven p orbitals, which aren't counted, often outweigh it.", "The isomer shift is against a source in Pt, from the density at the nucleus by a straight line that is fitted to the measured shifts of 12 sites. It misses those by nearly a fifth of their range, so the shift isn't given as a value."]}, "run_times": {"this_property": ["r²SCAN single point with electric field gradients (6 atoms, 15×15×15 k-mesh): 78 s on 4 vCPUs (Intel Xeon).", "r²SCAN single point with electric field gradients on a coarser k-mesh as a check (6 atoms, 12×12×12 k-mesh): 69 s on 4 vCPUs (Intel Xeon).", "r²SCAN single point (6 atoms, 9×9×9 k-mesh): 18 s on 4 vCPUs (Intel Xeon).", "Together these used 11 vCPU-minutes."]}}